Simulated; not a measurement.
{"film": "Ir", "face": "Ir(211)", "precursor": "Ir(MeCp)(cod)", "co_reactants": ["NH3"], "abbreviations": {"MeCpH": "1-methylcyclopentadiene, C6H8", "MeCp": "methylcyclopentadienyl, C6H7", "cod": "1,5-cyclooctadiene, C8H12"}, "about": "A calculated cycle of thermal atomic layer deposition (ALD), in growth on one face of the film itself, so it says nothing of nucleation on another material. Its values are calculated, and use a measurement only where they say so. The precursor and the process may never have been tried, and volatility wasn't calculated. * marks an adsorbed species, (g) a gas and (s) a solid. Formulas show which atoms are joined, and no multiple bonds.", "caveat": "In rev-vdW-DF2's tests of this slab with Cl, CO and an adatom, a finer k-mesh than the energies' moved an energy of adsorption by up to 0.008 eV (0.4%), a wider cell (where the site was the same) by 0.009 eV (0.5%), and more held layers by 0.02 eV (1.2%), where the percentages are of those energies' mean size.", "series": ["Thermal ALD on Ir(211) with NH3, in which the metal's precursor changes", "Thermal ALD on Ir(211) from Ir(MeCp)(cod), in which the co-reactant changes", "Thermal ALD from Ir(MeCp)(cod) and NH3, in which the film or its face changes"], "conditions": "Ir(MeCp)(cod) at 10 Pa for 2 s, then NH3 at 100 Pa for 10 s, each followed by 5 s in vacuum.", "method": {"slab": "The slab was cut from the crystal at rev-vdW-DF2's lattice (a = 3.859 Å), and is 8.5 Å thick, with its lowest 50% of atoms held. It has (111) terraces three atoms wide, between (100) steps.", "dft": "Plane-wave PAW DFT in our DFT code. Each adsorbed fragment and each step was calculated alone on a slab about 11 to 14 Å wide. Learned potentials proposed poses and paths, and rev-vdW-DF2 gave the structures and the adsorbates' harmonic vibrations. r²SCAN+rVV10, optB88-vdW and RPBE are single points on those. optB88-vdW is close kin to rev-vdW-DF2, so their agreement shows little. RPBE has no dispersion, and can leave a molecule unbound on those structures, which acts as a false barrier to its landing, so its kinetics means little for bulky precursors.", "network": "The steps were listed by rule: the loss of each ligand, the scissions of small fragments, chosen transfers of H and of ligands, and the ways to volatile products. A step outside that list may be faster. A metal complex or silane that any of our cycles doses is taken only in the pose in which it lands, even where a step makes it on the face. Some have a form that is lower by 0.2 to about 2 eV, so such a step can be far too slow. A larger ligand breaks down only by the one or two routes that a rough search with the learned potential PET-MAD found easiest, and takes H in one order. That choice matters: for one Ru precursor, adding other cycles' carbon fragments cut the growth 7 to 600 times, and the precursor's own deposition thousands of times.", "rates": "Harmonic transition-state theory, on the adsorbates' own modes less a saddle's lowest, with those under 50 cm⁻¹ raised to that, and ideal gases with their full entropy. There's no tunnelling, and equivalent paths count once. Diffusion and a molecule's landing in its adsorbed state are assumed to have no barrier. An atom joins or leaves a solid, with no barrier, as a bare adatom. On a flat face a lone one usually lies well above the solid, so the last ligand may leave more easily at a real step or island. A metal atom can also do so with one of the face's O, as at a kink, and in a further run with one halogen. Either can give etching, which may or may not be real. Where DFT's layers of a compound film's own elements, or of Al or Zn, gather into islands, atoms also pass straight between those and the solids, which can speed etching as well as growth, though a step's values are a lone adatom's. Other atoms first have to leave theirs.", "simulation": "Our own mean-field rate equations, with 15 sites a nm² and nothing fitted to measurements, ran from the clean face for up to 100 cycles. Residues can go on building up for thousands, so even a growth that isn't marked as still changing may later fall, or stop. By-products never return, one with a metal, Si or B but no C or H leaves no faster than its vapour pressure in that functional allows (where it isn't also a reactant, and the calculated solids and 100 Pa of O2 can make it up; RPBE's is often many powers of ten above the others', and can give false etching), and the face keeps its structure. In a cycle, residues stay on top and block the face, and a solid that their chemical potentials favour is only noted. The precursor was also run by itself, on the steps that all its cycles on this face share, and once more with its metal's carbides, nitrides, oxides and phosphides free to grow and one atomic layer of the film within reach. Any carbon of its own can also become graphite, with no barrier, in a third such run, and in no other. In those three its own O, and its N except on a nitride, are crowded as its other fragments are. No other solid has a surface of its own, so the model can miss the growth of an oxide that ends a real window. The cycles ended sooner only where they repeated exactly, or were very slow to integrate. Any others are marked as still changing if their deposit varied by over 5% plus 0.005 atoms a nm² in the last 30, unless they swing. A swing's mean can depend on the time steps. Bare foreign adatoms that are under 1e-20 a site name no solid, unless the face also holds islands of them, or bare carbon chains.", "crowding": "A fragment's binding weakens as in DFT's layers of it, or of one with the same two or more atoms other than H, and steeply beyond the densest, which a small cell can make too sharp for a large ligand. Any other, and NH3, is raised by the layer's spreading pressure times its van der Waals footprint, and if it's volatile by at most its binding. Any attraction in DFT's layers is left out, unless single atoms gather into islands. A gas with a calculated vapour pressure counts as volatile above 1e-4 Pa, a sharp switch that can itself start or stop the growth. Only this cycle's own layers lend their curves, so another cycle on this face may crowd the same fragment differently. A molecule that may lie on top of the layer takes almost no room, so one that evaporates slowly can pile up past a layer. A metal complex's saddle is raised as its reactants are, and any other by the mean of its two sides. There are no hydrogen bonds between unlike species, so NH3 and H2O are hindered too much. In 5678 of our rev-vdW-DF2 calculations of a fragment or a saddle in a layer of another, made after this rule was chosen, the mean rise was 0.52 eV, and 0.80 eV by this rule, whose mean error was 0.50 eV (77% of the rises' mean size). 40% of those layers were of O, CO, Cl or F, and 75% on pure metals. A full layer can jam, since a step's products need their whole size in it, which can give a false lack of growth. Growth can be very sensitive to those sizes: making one residue 7% smaller cut one cycle's a hundredfold, and giving fragments that differ only in H their own sizes, in place of one, moved some onsets by over 200 K, in several functionals alike. The model also assumes that H crowds only H, that bare metal atoms crowd only each other, that a co-reactant's own O, N, halogen, Si, B, Al or Zn species crowd only each other (but for O beside a halide or oxide precursor), and that all the rest crowd each other. In DFT's layers those groups do crowd each other. The assumption stands in for a real layer's defects and for reactions on top of it, so the groups' amounts can add up to more than a real face holds. One further run has a single group. Where a layer was calculated in two cells, and its lone fragment binds more strongly in the wider one than in the narrower, that gain is left out, as is any smaller repulsion."}, "checks_against_measurements": ["This model missed our pass mark against published processes (70% of each outcome right, and temperatures within 50 K, better than guessing their median and 75% in order). So did an earlier version, whose cases guided its changes. It ran at its own doses, on flat faces, and is fitted to no case, but wasn't built blind to any. Growth counted, self-limited or not, at any temperature that the paper tried, unless one foreign solid stayed favoured. The figures are rev-vdW-DF2's. Its new cases are too few for a pass. Of 6 processes that grew the metal, it grew it in 3, but all of those are just old cases with one more dose. In 6 that grew an oxide or a nitride, it grew no metal, but nothing else either. For 7 precursors, its temperatures of decomposition were a mean 219 K from the published ones (42% of the absolute temperature; +162 K with its sign), or 120 K (23%; +40 K) if their carbon can become graphite, against 85 K for guessing their median. Many of the published ones are only upper bounds, and one is disputed. On the old cases, which are no test of the changes, it grew the metal in 19 of the 24 that did (RPBE in 4, and rev-vdW-DF2 in 2 if every adsorbate crowds every other), and wrongly in 3 of the 11 that didn't. It was off by 78 K (16%; +58 K) in 18 lowest reported temperatures of growth, against 47 K for guessing, and by 267 K (50%; +255 K) in 8 of decomposition, or 126 K (24%; +37 K) with graphite, against 86 K. Temperatures outside 50 to 650 °C count as those ends, and without graphite 9 of the 15 precursors didn't decompose below 650 °C. Most of the processes that grew the metal burn the ligands of Ru, Rh or Ir, and none confirms the model's growth from a chloride, or of a silicide or an aluminide.", "Against the tabulated enthalpies of 26 whole reactions of 12 precursors (halides, carbonyls and RuO₄), for each molecule of precursor, the mean absolute error was 1.57 eV (47% of the mean size) in rev-vdW-DF2, 1.59 (47%) in r²SCAN+rVV10, 1.94 (57%) in optB88-vdW and 1.76 (52%) in RPBE. Every one was too far uphill in every method, so the methods' spread doesn't show this error. VASP repeated three of them in all but RPBE, and was a further 0.05 to 0.36 eV uphill (2% to 13% of the error). In rev-vdW-DF2, 93 differences between them of over 0.3 eV (5.1 on average) were 15% off, and 95% had the right sign. So rev-vdW-DF2 missed our pass mark (0.5 eV and 15%). For 3 that burn two precursors' ligands, the mean absolute error was 5.53 eV (8.9% of the mean size) in rev-vdW-DF2, 4.46 (7.1%) in r²SCAN+rVV10, 5.67 (9.1%) in optB88-vdW and 4.88 (7.8%) in RPBE. So rev-vdW-DF2 missed our pass mark (the same).", "Against 15 barriers of small molecules on Ru, Rh, Ir and NiAl, derived from measurements (three are those of functionals that match molecular beams, one of them RPBE), the mean absolute error was 0.41 eV (46% of the mean size) in rev-vdW-DF2, 0.50 (55%) in r²SCAN+rVV10, 0.35 (39%) in optB88-vdW and 0.16 (18%) in RPBE. On average rev-vdW-DF2 put the 7 from the gas 0.56 eV (77%) too low, the 5 splittings on the surface 0.29 eV (31%) too low and the 3 recombinations 0.28 eV (22%) too high. In rev-vdW-DF2, 29 differences between them of over 0.2 eV (0.87 on average) were 58% off, and 86% had the right sign. So rev-vdW-DF2 missed our pass mark (0.2 eV and 25%, with differences under 50% off and 85% right in sign). RPBE met it. Trends between faces are barely tested. No measured case had a halogen, a precursor or a large ligand, or was on Mo or a silicide.", "Against 9 binding energies of H, O and small molecules on Ru, Rh and Ir, derived from measurements, the mean absolute error was 0.33 eV (29% of the mean size) in rev-vdW-DF2, 0.49 (43%) in r²SCAN+rVV10, 0.33 (29%) in optB88-vdW and 0.29 (25%) in RPBE. In rev-vdW-DF2, all of them were too strong. RPBE's error is mostly that of NH₃ and two alkanes, which it binds too weakly or not at all. In rev-vdW-DF2, 7 differences between them of over 0.2 eV (0.61 on average) were 25% off, and 100% had the right sign. So rev-vdW-DF2 missed our pass mark (0.2 eV and 25%, with differences under 50% off and 85% right in sign). Trends between faces are barely tested. No measured case had a halogen, a precursor or a large ligand, or was on Mo or a compound."], "this_network": {"fragments": 86, "steps": {"with a saddle": 112, "with an estimated top": 1}, "layers": 13}, "how_steps_are_given": "Each functional's list is the reaction energy and the barrier (electronic, in eV), and log10 of the rate constant per second at 200, 300 and 400 °C. All are for the bare face, and count from reactants that lie apart, so crowding changes them. A rate is the constant times each reactant's coverage, and a landing's is for one site at its dose's pressure. The bonds and the prefactor are rev-vdW-DF2's, and the prefactor goes with the electronic barrier at 300 °C. The lists of fastest steps rank only scissions, chosen transfers and desorption, and not additions or most other reverse steps, which may be faster.", "cycle": {"simulation": "rev-vdW-DF2's at 400 °C", "outcome": "self-limited growth", "its last cycle's balance for each Ir atom, to two figures, without traces but with side reactions, which an endless supply of gas can make huge": "Ir(MeCp)(cod)(g) + 100000 NH3(g) → Ir(s) + 0.12 C2H2(g) + 14 HCN(g) + 160000 H2(g) + 52000 N2(g)", "route": "One closed route along that cycle's net flows, for one unit of Ir. Others run beside it, so its net reaction needn't be the balance.", "net": {"reaction": "Ir(MeCp)(cod)(g) + 14 NH3(g) → Ir(s) + 14 HCN(g) + 47/2 H2(g)", "electronic energy, and free energy at 200, 300 and 400 °C with each gas at 1 bar, in eV": {"rev-vdW-DF2": [30.16, 10.06, 7.01, 3.89], "r²SCAN+rVV10": [33.61, 13.51, 10.45, 7.34], "optB88-vdW": [28.58, 8.48, 5.42, 2.31], "RPBE": [27.96, 7.86, 4.8, 1.69]}, "agreement": "The functionals agree on the sign at 300 °C, where they differ by up to 5.65 eV, or 82% of its mean size.", "by_other_methods": {"about": "Enthalpy at 298 K, partly from measurement. The gases and the solid's free atoms are in each method, in Gaussians, with rev-vdW-DF2's vibrations. The atoms condense by their elements' measured enthalpies of sublimation (CRC Handbook, 2000), and a compound forms from its elements in rev-vdW-DF2. It has no spin–orbit coupling, whose lowering of a heavy atom would put deposition further downhill. No rate or simulation uses it. Against the tabulated enthalpies of 12 reductions of gaseous halides and oxides by H₂, the mean absolute error was 0.46 eV (20% of the mean size) in ωB97M-V, 0.55 (23%) in ωB97M(2) and 0.35 (15%) in CCSD(T). So ωB97M-V missed our pass mark (0.5 eV and 15%). On the 26 reactions by which the slabs' methods were checked, the mean absolute error was 0.72 eV (21% of the mean size) in ωB97M-V, 0.85 (25%) in ωB97M(2) and 0.32 (9.4%) in CCSD(T). On the 3 that burn ligands, the mean absolute error was 1.68 eV (2.7% of the mean size) in ωB97M-V, 1.68 (2.7%) in ωB97M(2) and 0.32 (2.1%) in CCSD(T) (on the 1 that gave a value). No scored case had Rh or Ir.", "enthalpy_at_25_°C_eV": {"CCSD(T)": 24.1, "ωB97M-V": 25.89, "ωB97M(2)": 25.47}}}, "doses": [{"dose": "Ir(MeCp)(cod)", "sum": "Ir(MeCp)(cod)(g) → Ir(s) + 5/2 CCHCHCC* + 1/2 CHCHC* + 13/2 H2(g)", "steps": [{"step": "Ir(MeCp)(cod)(g) → Ir(MeCp)(cod)*", "rev-vdW-DF2": [-4.37, 0.0, 3.6, 3.6, 3.5], "r²SCAN+rVV10": [-5.07, 0.0, 3.6, 3.6, 3.5], "optB88-vdW": [-4.25, 0.0, 3.6, 3.6, 3.5], "RPBE": [-1.13, 0.0, 3.6, 3.6, 3.5]}, {"step": "Ir(MeCp)(cod)* → Ir(cyclo[CCH2CH2CHCHCH2CH2CH])(MeCp)* + H*", "rev-vdW-DF2": [-1.44, 0.33, 10.6, 11.1, 11.4], "r²SCAN+rVV10": [-1.69, 0.28, 11.2, 11.5, 11.8], "optB88-vdW": [-1.32, 0.44, 9.5, 10.1, 10.6], "RPBE": [-1.44, 0.38, 10.1, 10.6, 11.0], "bonds_at_the_saddle": "C–H 1.40 Å", "log10_prefactor": 14.0}, {"step": "Ir(cyclo[CCH2CH2CHCHCH2CH2CH])(MeCp)* → Ir(MeCp)* + cyclo[CCH2CH2CHCHCH2CH2CH]*", "rev-vdW-DF2": [-0.39, 0.05, 12.3, 12.4, 12.4], "r²SCAN+rVV10": [-0.48, 0.05, 12.3, 12.3, 12.4], "optB88-vdW": [-0.41, 0.05, 12.2, 12.3, 12.4], "RPBE": [-0.9, 0.04, 12.4, 12.5, 12.5], "bonds_at_the_saddle": "Ir–C 2.52 Å", "log10_prefactor": 12.8}, {"step": "cyclo[CCH2CH2CHCHCH2CH2CH]* → cyclo[CCH2CH2CCHCH2CH2CH]* + H*", "rev-vdW-DF2": [-0.38, 0.25, 11.1, 11.4, 11.6], "r²SCAN+rVV10": [-0.35, 0.33, 10.2, 10.7, 11.0], "optB88-vdW": [-0.34, 0.3, 10.6, 11.0, 11.3], "RPBE": [-0.25, 0.38, 9.7, 10.2, 10.6], "bonds_at_the_saddle": "C–H 1.55 Å", "log10_prefactor": 13.6}, {"step": "cyclo[CCH2CH2CCHCH2CH2CH]* → cyclo[CCCH2CH2CCHCH2CH2]* + H*", "rev-vdW-DF2": [-0.88, 0.03, 13.0, 13.1, 13.1], "r²SCAN+rVV10": [-1.05, 0.0, 13.0, 13.1, 13.1], "optB88-vdW": [-0.81, 0.1, 12.6, 12.7, 12.7], "RPBE": [-0.87, 0.04, 13.0, 13.1, 13.1], "bonds_at_the_saddle": "C–H 1.32 Å", "log10_prefactor": 13.3}, {"step": "cyclo[CCCH2CH2CCHCH2CH2]* → cyclo[CCCH2CH2CHCCH2CH]* + H*", "rev-vdW-DF2": [-0.27, 0.73, 6.5, 7.6, 8.5], "r²SCAN+rVV10": [-0.33, 0.73, 6.5, 7.7, 8.5], "optB88-vdW": [-0.19, 0.83, 5.4, 6.8, 7.7], "RPBE": [-0.15, 0.87, 5.1, 6.5, 7.5], "bonds_at_the_saddle": "C–H 1.57 Å", "log10_prefactor": 14.1}, {"step": "cyclo[CCCH2CH2CHCCH2CH]* → CCH2CH2CHCCH2CHC*", "rev-vdW-DF2": [-0.14, 0.92, 3.9, 5.6, 6.7], "r²SCAN+rVV10": [-0.28, 0.89, 4.2, 5.8, 6.9], "optB88-vdW": [-0.09, 0.93, 3.8, 5.4, 6.6], "RPBE": [-0.01, 0.87, 4.4, 6.0, 7.1], "bonds_at_the_saddle": "C–C 1.93 Å", "log10_prefactor": 13.6}, {"step": "CCH2CH2CHCCH2CHC* → CCH2CH2CCCH2CHC* + H*", "rev-vdW-DF2": [-0.63, 0.95, 4.4, 5.9, 7.0], "r²SCAN+rVV10": [-0.73, 0.95, 4.4, 5.9, 7.0], "optB88-vdW": [-0.57, 1.18, 2.0, 4.0, 5.3], "RPBE": [-0.8, 1.49, -1.3, 1.2, 2.9], "bonds_at_the_saddle": "C–H 1.43 Å", "log10_prefactor": 14.3}, {"step": "CCH2CH2CCCH2CHC* → CCH2CH2C* + CCH2CHC*", "rev-vdW-DF2": [-0.3, 1.37, -1.0, 1.4, 3.2], "r²SCAN+rVV10": [-0.43, 1.38, -1.2, 1.3, 3.0], "optB88-vdW": [-0.28, 1.46, -2.0, 0.6, 2.4], "RPBE": [0.0, 1.69, -4.4, -1.4, 0.7], "bonds_at_the_saddle": "C–C 1.83 Å", "log10_prefactor": 13.4}, {"step": "Ir(MeCp)* → Ir(cyclo[C(CH2)CHCHCHCH])* + H*", "rev-vdW-DF2": [-0.97, 0.59, 7.3, 8.2, 8.8], "r²SCAN+rVV10": [-1.11, 0.53, 7.9, 8.6, 9.2], "optB88-vdW": [-0.8, 0.7, 6.1, 7.2, 7.9], "RPBE": [-0.55, 0.72, 5.9, 7.0, 7.8], "bonds_at_the_saddle": "C–H 1.41 Å", "log10_prefactor": 13.3}, {"step": "Ir(cyclo[C(CH2)CHCHCHCH])* → Ir* + cyclo[C(CH2)CHCHCHCH]*", "rev-vdW-DF2": [0.44, 1.07, 2.3, 4.2, 5.6], "r²SCAN+rVV10": [0.45, 1.15, 1.6, 3.6, 5.0], "optB88-vdW": [0.39, 1.08, 2.2, 4.1, 5.5], "RPBE": [0.45, 1.22, 0.8, 3.0, 4.5], "bonds_at_the_saddle": "Ir–C 2.22 Å", "log10_prefactor": 13.7}, {"step": "cyclo[C(CH2)CHCHCHCH]* → cyclo[C(CH)CHCHCHCH]* + H*", "rev-vdW-DF2": [0.14, 0.82, 5.6, 6.8, 7.7], "r²SCAN+rVV10": [0.05, 0.83, 5.5, 6.7, 7.7], "optB88-vdW": [0.23, 0.95, 4.2, 5.7, 6.8], "RPBE": [0.29, 0.91, 4.6, 6.0, 7.0], "bonds_at_the_saddle": "C–H 1.53 Å", "log10_prefactor": 14.0}, {"step": "cyclo[C(CH)CHCHCHCH]* → cyclo[C(C)CHCHCHCH]* + H*", "rev-vdW-DF2": [-0.51, 0.39, 10.3, 10.8, 11.2], "r²SCAN+rVV10": [-0.62, 0.35, 10.8, 11.2, 11.5], "optB88-vdW": [-0.39, 0.5, 9.1, 9.8, 10.4], "RPBE": [-0.47, 0.35, 10.8, 11.2, 11.5], "bonds_at_the_saddle": "C–H 1.46 Å", "log10_prefactor": 14.3}, {"step": "cyclo[C(C)CHCHCHCH]* → cyclo[C(C)CCHCHCH]* + H*", "rev-vdW-DF2": [-0.04, 0.87, 4.8, 6.3, 7.3], "r²SCAN+rVV10": [-0.24, 0.75, 6.1, 7.4, 8.2], "optB88-vdW": [0.0, 0.93, 4.2, 5.8, 6.9], "RPBE": [-0.03, 0.92, 4.4, 5.9, 7.0], "bonds_at_the_saddle": "C–H 1.42 Å", "log10_prefactor": 14.0}, {"step": "cyclo[C(C)CCHCHCH]* → CCHCHCHCC*", "rev-vdW-DF2": [0.02, 1.22, 1.4, 3.5, 5.0], "r²SCAN+rVV10": [0.06, 1.24, 1.2, 3.3, 4.9], "optB88-vdW": [0.12, 1.37, -0.2, 2.2, 3.9], "RPBE": [0.21, 1.53, -1.9, 0.8, 2.7], "bonds_at_the_saddle": "C–C 2.03 Å", "log10_prefactor": 14.3}, {"step": "CCHCHCHCC* → CCHCHCHC* + C*", "rev-vdW-DF2": [-0.17, 0.95, 4.1, 5.8, 7.1], "r²SCAN+rVV10": [-0.2, 1.05, 3.0, 4.9, 6.3], "optB88-vdW": [-0.22, 0.74, 6.4, 7.7, 8.7], "RPBE": [-0.15, 0.5, 8.9, 9.8, 10.5], "bonds_at_the_saddle": "C–C 2.07 Å", "log10_prefactor": 14.2}, {"step": "CCHCHCHC* → CCHCHCC* + H*", "rev-vdW-DF2": [-0.01, 0.83, 5.9, 7.2, 8.1], "r²SCAN+rVV10": [-0.2, 0.75, 6.8, 7.9, 8.8], "optB88-vdW": [0.1, 0.96, 4.5, 6.0, 7.1], "RPBE": [-0.12, 0.91, 5.0, 6.5, 7.5], "bonds_at_the_saddle": "C–H 1.61 Å", "log10_prefactor": 14.5}, {"step": "CCH2CH2C* → CCH2CHC* + H*", "rev-vdW-DF2": [-0.06, 0.94, 4.4, 6.0, 7.0], "r²SCAN+rVV10": [-0.15, 0.89, 4.9, 6.4, 7.4], "optB88-vdW": [0.01, 1.06, 3.1, 4.9, 6.1], "RPBE": [-0.04, 1.08, 2.9, 4.7, 6.0], "bonds_at_the_saddle": "C–H 1.42 Å", "log10_prefactor": 14.2}, {"step": "CCH2CHC* → CCHCHC* + H*", "times": "2", "rev-vdW-DF2": [-0.28, 0.95, 4.3, 5.8, 6.9], "r²SCAN+rVV10": [-0.36, 0.94, 4.4, 5.9, 7.0], "optB88-vdW": [-0.15, 1.11, 2.6, 4.4, 5.7], "RPBE": [-0.19, 1.2, 1.7, 3.6, 5.0], "bonds_at_the_saddle": "C–H 1.52 Å", "log10_prefactor": 14.2}, {"step": "CCHCHC* → CHCHC* + C*", "times": "1/2", "rev-vdW-DF2": [-0.35, 1.17, 1.0, 3.1, 4.6], "r²SCAN+rVV10": [-0.51, 1.11, 1.6, 3.6, 5.0], "optB88-vdW": [-0.35, 1.21, 0.6, 2.8, 4.3], "RPBE": [-0.3, 1.25, 0.2, 2.4, 4.0], "bonds_at_the_saddle": "C–C 1.73 Å", "log10_prefactor": 13.4}, {"step": "CCHCHC* + C* → CCHCHCC*", "times": "3/2", "rev-vdW-DF2": [0.04, 1.32, -0.5, 1.9, 3.7], "r²SCAN+rVV10": [0.12, 1.47, -2.1, 0.6, 2.5], "optB88-vdW": [0.05, 1.19, 0.8, 3.0, 4.6], "RPBE": [0.05, 1.17, 1.1, 3.3, 4.8], "bonds_at_the_saddle": "C–C 2.39 Å", "log10_prefactor": 13.5}, {"step": "2 H* → H2*, with no saddle by assumption", "times": "13/2", "note": "Many starts of H2* fell apart as they relaxed on the learned potential PET-MAD, so the simulation lets it split and rejoin with no saddle, beside any path that has one. DFT didn't test that.", "reaction_energy_eV": {"rev-vdW-DF2": 1.48, "r²SCAN+rVV10": 1.76, "optB88-vdW": 1.35, "RPBE": 1.31}}, {"step": "H2* → H2(g)", "times": "13/2", "rev-vdW-DF2": [0.06, 0.06, 11.6, 11.6, 11.5], "r²SCAN+rVV10": [0.07, 0.07, 11.5, 11.5, 11.4], "optB88-vdW": [0.07, 0.07, 11.4, 11.4, 11.4], "RPBE": [-0.02, 0.0, 12.4, 12.2, 12.1], "log10_prefactor": 12.1}, {"step": "Ir* → Ir(s)", "reaction_energy_eV": {"rev-vdW-DF2": -0.52, "r²SCAN+rVV10": -0.51, "optB88-vdW": -0.49, "RPBE": -0.47}}]}, {"dose": "NH3", "sum": "5/2 CCHCHCC* + 1/2 CHCHC* + 14 NH3(g) → 14 HCN(g) + 17 H2(g)", "steps": [{"step": "CCHCHCC* → CCHCHC* + C*", "times": "5/2", "rev-vdW-DF2": [-0.04, 1.28, 0.4, 2.7, 4.4], "r²SCAN+rVV10": [-0.12, 1.35, -0.3, 2.1, 3.8], "optB88-vdW": [-0.05, 1.14, 1.9, 4.0, 5.4], "RPBE": [-0.05, 1.12, 2.1, 4.1, 5.5], "bonds_at_the_saddle": "C–C 2.39 Å", "log10_prefactor": 14.0}, {"step": "CCHCHC* → CHCHC* + C*", "times": "5/2", "values": "as above"}, {"step": "CHCHC* → CHC* + CH*", "times": "3", "rev-vdW-DF2": [-0.16, 1.4, -1.1, 1.4, 3.2], "r²SCAN+rVV10": [-0.22, 1.37, -0.8, 1.6, 3.4], "optB88-vdW": [-0.1, 1.43, -1.5, 1.1, 2.9], "RPBE": [-0.15, 1.45, -1.6, 1.0, 2.8], "bonds_at_the_saddle": "C–C 2.07 Å", "log10_prefactor": 13.7}, {"step": "NH3(g) → NH3*", "times": "14", "rev-vdW-DF2": [-1.46, 0.0, 5.3, 5.2, 5.2], "r²SCAN+rVV10": [-1.63, 0.0, 5.3, 5.2, 5.2], "optB88-vdW": [-1.43, 0.0, 5.3, 5.2, 5.2], "RPBE": [-0.95, 0.0, 5.3, 5.2, 5.2]}, {"step": "CHC* → CH* + C*", "times": "3", "rev-vdW-DF2": [0.23, 1.35, -0.8, 1.7, 3.4], "r²SCAN+rVV10": [0.16, 1.33, -0.7, 1.8, 3.5], "optB88-vdW": [0.19, 1.31, -0.4, 1.9, 3.6], "RPBE": [0.15, 1.32, -0.5, 1.9, 3.6], "bonds_at_the_saddle": "C–C 2.28 Å", "log10_prefactor": 13.5}, {"step": "NH3* → NH2* + H*", "times": "14", "rev-vdW-DF2": [-0.61, 0.92, 4.3, 5.8, 6.8], "r²SCAN+rVV10": [-0.71, 0.9, 4.5, 5.9, 6.9], "optB88-vdW": [-0.57, 0.96, 3.8, 5.3, 6.4], "RPBE": [-0.53, 0.99, 3.5, 5.1, 6.2], "bonds_at_the_saddle": "N–H 1.37 Å", "log10_prefactor": 13.8}, {"step": "NH2* → NH* + H*", "times": "14", "rev-vdW-DF2": [0.11, 1.38, 0.6, 2.8, 4.4], "r²SCAN+rVV10": [0.07, 1.41, 0.3, 2.5, 4.1], "optB88-vdW": [0.14, 1.44, -0.1, 2.2, 3.9], "RPBE": [0.14, 1.51, -0.8, 1.6, 3.4], "bonds_at_the_saddle": "N–H 1.48 Å", "log10_prefactor": 14.9}, {"step": "CH* → C* + H*", "times": "6", "rev-vdW-DF2": [0.05, 0.94, 4.4, 6.0, 7.1], "r²SCAN+rVV10": [-0.08, 0.89, 4.9, 6.4, 7.4], "optB88-vdW": [0.09, 0.99, 3.9, 5.5, 6.7], "RPBE": [0.12, 0.99, 3.9, 5.5, 6.7], "bonds_at_the_saddle": "C–H 1.51 Å", "log10_prefactor": 14.2}, {"step": "NH* → H* + N*", "times": "14", "rev-vdW-DF2": [-0.14, 1.17, 2.2, 4.1, 5.4], "r²SCAN+rVV10": [-0.24, 1.15, 2.4, 4.2, 5.5], "optB88-vdW": [-0.11, 1.23, 1.5, 3.5, 4.9], "RPBE": [-0.13, 1.27, 1.0, 3.1, 4.6], "bonds_at_the_saddle": "N–H 1.41 Å", "log10_prefactor": 14.3}, {"step": "C* + N* → CN*", "times": "14", "rev-vdW-DF2": [0.1, 1.28, -0.5, 1.8, 3.5], "r²SCAN+rVV10": [0.18, 1.38, -1.7, 0.9, 2.7], "optB88-vdW": [0.16, 1.32, -1.0, 1.5, 3.2], "RPBE": [0.27, 1.41, -1.9, 0.7, 2.5], "bonds_at_the_saddle": "C–N 2.09 Å", "log10_prefactor": 13.1}, {"step": "CN* + H* → HCN*", "times": "14", "rev-vdW-DF2": [0.4, 0.92, 3.3, 5.0, 6.3], "r²SCAN+rVV10": [0.54, 0.98, 2.7, 4.5, 5.8], "optB88-vdW": [0.24, 0.92, 3.3, 5.0, 6.2], "RPBE": [0.12, 0.92, 3.3, 5.0, 6.2], "bonds_at_the_saddle": "C–H 1.49 Å", "log10_prefactor": 13.1}, {"step": "HCN* → HCN(g)", "times": "14", "rev-vdW-DF2": [2.01, 2.01, -4.5, -0.9, 1.6], "r²SCAN+rVV10": [2.27, 2.27, -7.3, -3.2, -0.4], "optB88-vdW": [1.92, 1.92, -3.6, -0.1, 2.3], "RPBE": [1.42, 1.42, 1.8, 4.3, 6.0], "log10_prefactor": 16.7}, {"step": "2 H* → H2*, with no saddle by assumption", "times": "17", "values": "as above"}, {"step": "H2* → H2(g)", "times": "17", "values": "as above"}]}]}, "competing_reactions": {"fastest_steps_of_each_reactant_and_ligand": {"Ir(MeCp)(cod)*": [{"step": "Ir(MeCp)(cod)* → Ir(cyclo[CCH2CH2CHCHCH2CH2CH])(MeCp)* + H*", "values": "as above"}, {"step": "Ir(MeCp)(cod)* → Ir(cod)* + (MeCp)*", "rev-vdW-DF2": [-1.59, 0.29, 10.1, 10.6, 11.0], "r²SCAN+rVV10": [-1.69, 0.26, 10.5, 10.9, 11.2], "optB88-vdW": [-1.6, 0.37, 9.3, 9.9, 10.4], "RPBE": [-2.12, 0.3, 10.1, 10.6, 10.9], "bonds_at_the_saddle": "Ir–C 2.56 Å", "log10_prefactor": 13.2}, {"step": "Ir(MeCp)(cod)* → Ir(cyclo[C(CH2)CHCHCHCH])(cod)* + H*", "rev-vdW-DF2": [-1.01, 0.5, 8.8, 9.5, 10.0], "r²SCAN+rVV10": [-1.21, 0.44, 9.3, 9.9, 10.4], "optB88-vdW": [-0.88, 0.66, 7.0, 8.0, 8.7], "RPBE": [-0.77, 0.62, 7.5, 8.4, 9.1], "bonds_at_the_saddle": "C–H 1.44 Å", "log10_prefactor": 13.8}, {"step": "Ir(MeCp)(cod)* → Ir(MeCp)(cod)(g)", "rev-vdW-DF2": [4.37, 4.37, -27.1, -18.9, -13.2], "r²SCAN+rVV10": [5.07, 5.07, -34.6, -25.1, -18.4], "optB88-vdW": [4.25, 4.25, -25.8, -17.8, -12.2], "RPBE": [1.13, 1.13, 7.4, 9.6, 11.1], "log10_prefactor": 19.5}], "NH3*": [{"step": "NH3* → NH2* + H*", "values": "as above"}, {"step": "NH3* + NH* → 2 NH2*", "rev-vdW-DF2": [-0.72, 0.8, 4.1, 5.4, 6.2], "r²SCAN+rVV10": [-0.78, 0.85, 3.6, 4.9, 5.9], "optB88-vdW": [-0.71, 0.8, 4.1, 5.3, 6.2], "RPBE": [-0.67, 0.92, 2.8, 4.3, 5.4], "bonds_at_the_saddle": "N–H 1.24 Å, H–N 1.38 Å", "log10_prefactor": 12.4}, {"step": "NH3* → NH3(g)", "rev-vdW-DF2": [1.46, 1.46, 1.0, 3.4, 5.1], "r²SCAN+rVV10": [1.63, 1.63, -0.8, 2.0, 3.9], "optB88-vdW": [1.43, 1.43, 1.3, 3.7, 5.4], "RPBE": [0.95, 0.95, 6.4, 7.9, 9.0], "log10_prefactor": 16.3}], "(MeCp)*": [{"step": "(MeCp)* → cyclo[C(CH2)CHCHCHCH]* + H*", "rev-vdW-DF2": [-0.5, 0.65, 7.9, 8.9, 9.7], "r²SCAN+rVV10": [-0.65, 0.67, 7.7, 8.7, 9.5], "optB88-vdW": [-0.44, 0.6, 8.5, 9.4, 10.1], "RPBE": [-0.28, 0.65, 7.9, 8.9, 9.6], "bonds_at_the_saddle": "C–H 2.47 Å", "log10_prefactor": 14.6}], "cod*": [{"step": "cod* → cyclo[CCH2CH2CHCHCH2CH2CH]* + H*", "rev-vdW-DF2": [-0.42, 0.41, 9.7, 10.2, 10.5], "r²SCAN+rVV10": [-0.59, 0.38, 10.0, 10.5, 10.8], "optB88-vdW": [-0.26, 0.58, 7.8, 8.7, 9.2], "RPBE": [-0.3, 0.65, 7.2, 8.1, 8.8], "bonds_at_the_saddle": "C–H 1.49 Å", "log10_prefactor": 13.8}, {"step": "cod* → cod(g)", "rev-vdW-DF2": [3.26, 3.26, -15.5, -9.5, -5.4], "r²SCAN+rVV10": [3.78, 3.78, -21.0, -14.1, -9.3], "optB88-vdW": [3.17, 3.17, -14.5, -8.7, -4.7], "RPBE": [1.5, 1.5, 3.3, 5.9, 7.8], "log10_prefactor": 19.1}]}, "the_precursor_alone": {"about": "One dose and purge of the precursor on the clean face at 400 °C, in rev-vdW-DF2's simulation.", "gases_given_off_less_taken_up_per_nm2": {"H2(g)": 8.5, "Ir(MeCp)(cod)(g)": -1.4, "C2H2(g)": 0.096}, "left_on_each_nm2": {"CCHCHCC*": 3.0, "CHCHC*": 1.1, "CCH2CH2CCCH2CHC*": 0.075}, "one_of_its_routes": "Ir(MeCp)(cod)(g) → Ir(s) + 5/2 CCHCHCC* + 1/2 CHCHC* + 13/2 H2(g)", "steps": [{"step": "Ir(MeCp)(cod)(g) → Ir(MeCp)(cod)*", "values": "as above"}, {"step": "Ir(MeCp)(cod)* → Ir(cyclo[CCH2CH2CHCHCH2CH2CH])(MeCp)* + H*", "values": "as above"}, {"step": "Ir(cyclo[CCH2CH2CHCHCH2CH2CH])(MeCp)* → Ir(MeCp)* + cyclo[CCH2CH2CHCHCH2CH2CH]*", "values": "as above"}, {"step": "cyclo[CCH2CH2CHCHCH2CH2CH]* → cyclo[CCH2CH2CCHCH2CH2CH]* + H*", "values": "as above"}, {"step": "cyclo[CCH2CH2CCHCH2CH2CH]* → cyclo[CCCH2CH2CCHCH2CH2]* + H*", "values": "as above"}, {"step": "cyclo[CCCH2CH2CCHCH2CH2]* → cyclo[CCCH2CH2CHCCH2CH]* + H*", "values": "as above"}, {"step": "cyclo[CCCH2CH2CHCCH2CH]* → CCH2CH2CHCCH2CHC*", "values": "as above"}, {"step": "CCH2CH2CHCCH2CHC* → CCH2CH2CCCH2CHC* + H*", "values": "as above"}, {"step": "CCH2CH2CCCH2CHC* → CCH2CH2C* + CCH2CHC*", "values": "as above"}, {"step": "Ir(MeCp)* → Ir(cyclo[C(CH2)CHCHCHCH])* + H*", "values": "as above"}, {"step": "Ir(cyclo[C(CH2)CHCHCHCH])* → Ir* + cyclo[C(CH2)CHCHCHCH]*", "values": "as above"}, {"step": "cyclo[C(CH2)CHCHCHCH]* → cyclo[C(CH)CHCHCHCH]* + H*", "values": "as above"}, {"step": "cyclo[C(CH)CHCHCHCH]* → cyclo[C(C)CHCHCHCH]* + H*", "values": "as above"}, {"step": "cyclo[C(C)CHCHCHCH]* → cyclo[C(C)CCHCHCH]* + H*", "values": "as above"}, {"step": "cyclo[C(C)CCHCHCH]* → CCHCHCHCC*", "values": "as above"}, {"step": "CCHCHCHCC* → CCHCHCHC* + C*", "values": "as above"}, {"step": "CCHCHCHC* → CCHCHCC* + H*", "values": "as above"}, {"step": "CCH2CH2C* → CCH2CHC* + H*", "values": "as above"}, {"step": "CCH2CHC* → CCHCHC* + H*", "times": "2", "values": "as above"}, {"step": "CCHCHC* → CHCHC* + C*", "times": "1/2", "values": "as above"}, {"step": "CCHCHC* + C* → CCHCHCC*", "times": "3/2", "values": "as above"}, {"step": "2 H* → H2*, with no saddle by assumption", "times": "13/2", "values": "as above"}, {"step": "H2* → H2(g)", "times": "13/2", "values": "as above"}, {"step": "Ir* → Ir(s)", "values": "as above"}]}, "by_thermodynamics": {"about": "Each reactant's most favourable overall reaction by itself or with the film, whatever its rate, among the calculated solids and this network's gases, by rev-vdW-DF2's free energy at 300 °C.", "Ir(MeCp)(cod)": {"reaction": "Ir(MeCp)(cod)(g) → Ir(s) + 37/4 C(s) + 19/4 CH4(g)", "electronic energy, and free energy at 200, 300 and 400 °C with each gas at 1 bar, in eV": {"rev-vdW-DF2": [-5.68, -8.34, -8.84, -9.31], "r²SCAN+rVV10": [-5.86, -8.53, -9.02, -9.5], "optB88-vdW": [-5.87, -8.53, -9.03, -9.5], "RPBE": [-5.0, -7.67, -8.16, -8.64]}, "agreement": "The functionals agree on the sign at 300 °C, where they differ by up to 0.87 eV, or 10% of its mean size."}, "NH3": {"reaction": "NH3(g) → 3/2 H2(g) + 1/2 N2(g)", "electronic energy, and free energy at 200, 300 and 400 °C with each gas at 1 bar, in eV": {"rev-vdW-DF2": [0.84, -0.01, -0.12, -0.24], "r²SCAN+rVV10": [0.99, 0.14, 0.03, -0.09], "optB88-vdW": [0.77, -0.08, -0.19, -0.31], "RPBE": [0.8, -0.05, -0.16, -0.28]}, "agreement": "The functionals disagree on the sign at 300 °C, where they differ by up to 0.22 eV, or 176% of its mean size."}}, "decomposition_in_the_gas": {"method": "Single points in Gaussian bases in our DFT code, on PBE0-D3(BJ) structures, for the single steps that a search with the learned potential OrbMol-v2 found likeliest. Saddles have transition-state theory's rates, and bonds that break without one a ceiling, from rejoining at every collision. The rates are for 10 Pa of the vapour in 100 Pa of N2, and are forward ones alone, so less is lost where the products rejoin. Surfaces, chains and routes of several steps aren't counted, and can be far faster. Against 5 measured rates of silanes' and aluminium alkyls' eliminations at high pressure, the rates were off by a mean factor of 18.1 in ωB97M-V, 19.8 in PBE0-D3(BJ) and 86.0 in r²SCAN-D4. As free-energy barriers, in ωB97M-V, 8 differences between them of over 0.2 eV (0.68 on average) were 29% off, and 100% had the right sign. So ωB97M-V missed our pass mark (tenfold, with differences under 50% off and 85% right in sign). No transition metal's rate was checked, nor the slowing at low pressure. These rates aren't in the simulation.", "Ir(MeCp)(cod)": {"fastest_at_400_°C": "Ir(MeCp)(cod) → Ir(cyclo[CH2CH2CHCHCH2CHCHCH])(MeCp) + H", "doubts": ["A cyclic diene can pass its hydrogens to the metal and on to another ligand, or lose them as H2, in several steps, which the total lacks."], "log10 of a ceiling on the calculated channels' forward rate per second at 200, 300 and 400 °C": {"ωB97M-V": [-23.8, -17.2, -12.4], "PBE0-D3(BJ)": [-21.4, -15.3, -10.9], "r²SCAN-D4": [-20.0, -14.2, -10.0], "ωB97M(2)": [-23.6, -16.8, -12.2]}}, "NH3": {"fastest_at_400_°C": "NH3 → NH2 + H", "log10 of a ceiling on the calculated channels' forward rate per second at 200, 300 and 400 °C": {"ωB97M-V": [-38.2, -29.6, -23.6], "PBE0-D3(BJ)": [-36.8, -28.6, -22.7], "r²SCAN-D4": [-36.3, -28.1, -22.3], "ωB97M(2)": [-38.4, -29.8, -23.8], "CCSD(T)": [-37.9, -29.4, -23.5]}}}}, "simulated_growth": {"about": "Simulated every 25 °C. Growth is the metal's atoms a nm² in the last cycle, and counts from 0.15. It's unlimited, as in chemical vapour deposition, if it's over 30 or if a dose of the precursor by itself still deposits over a quarter as much after 200 to 1,900 s of it, on the shared steps, which lack any traps or routes that this cycle's add. That deposit may then still be changing, by tenfold or more. What one reactant deposits otherwise is named at about that share, and etching is a net loss of the metal. Such rates assume an endless supply of gas. Self-limited growth needn't be saturated, since the cycle may clear the residues that stop a reactant by itself. A window is where growth is self-limited, the metal's share of the deposit is within 9 at.% of the film's, the precursor doesn't go on depositing with its residues, and no foreign solid is named. One is named only if it's favoured at the end of every dose (in unlimited growth, of the precursor's), among the elements and the incomplete set of compounds, nearly all binary, that were calculated. The face also has to hold over one atom a nm² of each of its foreign elements, even if only in whole ligands, so a solid may be favoured within a window too. Of several, the one that gains most for each of its atoms is named, though another may be more stable. Where the cycles swing, and no solid passes that test in all of them, one that passes it in over half of them is named. All four functionals put every checked deposition from a halide, a carbonyl or RuO4 too far uphill, by about half of its enthalpy's mean size, so a lack of growth, or etching, may be false even where they agree.", "doubt": "In the model all sites are alike, and each fragment and top has the best place that was found, so on this face every site can act as the step's edge, and the terraces have no paths of their own. As the precursor lands, a ligand already lets go of much of its hold on the metal, so its binding includes that, and its first barriers aren't those of the whole molecule. Whether a search finds such a form is partly chance, and can make similar precursors' binding differ by over 2 eV. The precursor's carbon has no sink in the model's main runs, so any that stays shuts the face, and limits the growth by assumption. A lack of deposition by the precursor alone, or a window's upper end, is therefore no sign that it's stable. In the other limit, if its carbon can also become graphite with no barrier, which may be too easy, the precursor alone first goes on depositing at 375 °C in rev-vdW-DF2. Only bare C atoms and chains become graphite, so any other fragments can jam the face, and delay that by over 100 K. At 325 to 375 °C in rev-vdW-DF2; 375 to 400 °C in r²SCAN+rVV10; 350 to 400 °C in optB88-vdW the cycles don't settle, but swing, and their mean is given. Such swings need the model's uniform layer, and may not be real. Whether rev-vdW-DF2 has a window rests on which adsorbates are assumed to crowd each other.", "rev-vdW-DF2": {"outcomes": {"50 to 350 °C": "no growth of Ir, with solid C favoured", "375 °C": "self-limited growth, with solid C favoured", "400 to 650 °C": "self-limited growth"}, "°C": [100, 150, 200, 250, 300, 350, 400], "Ir in a cycle": [0, 0, 0, 0, 0, 0.13, 1.3], "Ir from the precursor alone, with no sink for its carbon": [0, 0, 0, 0, 0, 0, 0], "Ir from the precursor alone, if its residues can form solids, and its carbon graphite, with no barrier": [0, 0, 0, 0, 0.0077, 0, 2.0], "where_the_layer_swings_from_cycle_to_cycle_so_that_the_last_ones'_mean_is_given": "325 to 375 °C", "C left in broken ligands by its first dose": [20, 23, 22, 21, 20, 20, 19], "at_350_°C_where_the_cycles_give_no_growth": {"left_on_each_nm2": {"CCHCHCC*": 2.2, "CHCHC*": 1.7, "N*": 1.4, "C2*": 0.18}}}, "r²SCAN+rVV10": {"outcomes": {"50 to 375 °C": "no growth of Ir, with solid C favoured", "400 °C": "self-limited growth, with solid C favoured", "425 to 650 °C": "self-limited growth"}, "°C": [100, 150, 200, 250, 300, 350, 400], "Ir in a cycle": [0, 0, 0, 0, 0, 0, 0.29], "Ir from the precursor alone, with no sink for its carbon": [0.0082, 0, 0, 0, 0, 0, 0], "Ir from the precursor alone, if its residues can form solids, and its carbon graphite, with no barrier": [0.0092, 0, 0, 0, 0, 0.0057, 1.8], "where_the_layer_swings_from_cycle_to_cycle_so_that_the_last_ones'_mean_is_given": "375 to 400 °C", "C left in broken ligands by its first dose": [19, 22, 22, 22, 21, 20, 19], "at_375_°C_where_the_cycles_give_no_growth": {"left_on_each_nm2": {"CCHCHCC*": 2.3, "CHCHC*": 1.9, "N*": 1.4, "H*": 0.19}}}, "optB88-vdW": {"outcomes": {"50 to 350 °C": "no growth of Ir, with solid C favoured", "375 to 400 °C": "self-limited growth, with solid C favoured", "425 to 650 °C": "self-limited growth"}, "°C": [100, 150, 200, 250, 300, 350, 400], "Ir in a cycle": [0, 0, 0, 0, 0, 0.046, 0.48], "Ir from the precursor alone, with no sink for its carbon": [0, 0, 0, 0.0076, 0, 0, 0], "Ir from the precursor alone, if its residues can form solids, and its carbon graphite, with no barrier": [0, 0, 0, 0.0082, 0, 0, 2.0], "where_the_layer_swings_from_cycle_to_cycle_so_that_the_last_ones'_mean_is_given": "350 to 400 °C", "C left in broken ligands by its first dose": [20, 23, 22, 22, 21, 20, 20], "at_350_°C_where_the_cycles_give_no_growth": {"left_on_each_nm2": {"CCHCHCC*": 2.3, "N*": 1.7, "CHCHC*": 1.7, "CCH2CH2CCCH2CHC*": 0.23}}}, "RPBE": {"outcomes": {"50 to 225 °C": "no growth of Ir, with solid C favoured", "250 to 650 °C": "self-limited growth"}, "°C": [100, 150, 200, 250, 300, 350, 400], "Ir in a cycle": [0, 0, 0, 0.18, 0.99, 0.82, 0.63], "Ir from the precursor alone, with no sink for its carbon": [0.0059, 0, 0, 0, 0, 0, 0], "Ir from the precursor alone, if its residues can form solids, and its carbon graphite, with no barrier": [0.0059, 0, 0.0063, 0.12, 1.1, 5.1, 33], "C left in broken ligands by its first dose": [14, 13, 13, 12, 12, 10, 8.1], "at_225_°C_where_the_cycles_give_no_growth": {"left_on_each_nm2": {"N*": 3.7, "CHCHC*": 2.1, "C2*": 1.2, "Ir(cyclo[CCH2CH2CHCHCH2CH2CH])*": 0.25}, "most_limiting_step": "CHC* → CH* + C*, in the dose and purge of NH3. Its barrier on the bare face is 1.32 eV. Made ten times faster both ways, it raises the growth a few cycles later from 0.023 to 0.066, the most of 35 tried that pile up no residue. Over the last 20 of 200 more cycles the mean growth is 0.066 with that haste, and 0.025 without."}}, "rev-vdW-DF2, if every adsorbate crowds every other": {"50 to 425 °C": "no growth of Ir, with solid C favoured", "450 °C": "self-limited growth", "475 to 625 °C": "no growth of Ir, with solid C favoured", "650 °C": "self-limited growth, with solid C favoured"}}, "one_simulated_cycle": {"about": "Cycle 100 of rev-vdW-DF2's simulation at 400 °C, on each nm². Only the largest amounts are given.", "doses": [{"dose": "Ir(MeCp)(cod)", "gases_given_off_less_taken_up": {"H2(g)": 7.5, "Ir(MeCp)(cod)(g)": -1.3, "C2H2(g)": 0.15, "N2(g)": 0.071, "HCN(g)": 0.0081}, "left_after_its_purge": {"CCHCHCC*": 2.8, "CHCHC*": 1.4, "N*": 0.8}}, {"dose": "NH3", "gases_given_off_less_taken_up": {"H2(g)": 200000, "NH3(g)": -130000, "N2(g)": 65000, "HCN(g)": 17, "cyclo[C(CH2)CHCHCHCH](g)": 0.011}, "left_after_its_purge": {"N*": 0.94, "C*": 0.71, "C2*": 0.29}}]}, "simulated_window_up_to_400_°C": {"rev-vdW-DF2": "400 °C", "r²SCAN+rVV10": "none", "optB88-vdW": "none", "RPBE": "250 to 400 °C", "agreement": "The functionals disagree on whether there is one.", "rev-vdW-DF2, if every adsorbate crowds every other": "none", "what the precursor's own deposition leaves of each window if its carbon can also become graphite with no barrier": {"rev-vdW-DF2": "none", "RPBE": "250 °C"}, "caveat": "Within rev-vdW-DF2's window, a long dose of the precursor by itself favours solid C. It might go on decomposing on that solid, which the model can't show, so a real window may end far lower.", "solids_within_a_cycle": "At 400 °C rev-vdW-DF2 favours solid C after Ir(MeCp)(cod), by 1.05 eV an atom. The model keeps such atoms on top, for another dose to remove, so a real film may be less pure, or that solid.", "self-limited growth, without the window's other conditions": {"rev-vdW-DF2": "375 to 400 °C", "r²SCAN+rVV10": "400 °C", "optB88-vdW": "375 to 400 °C", "RPBE": "250 to 400 °C"}}}